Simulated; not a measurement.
{"series": "cyclo[CCHCHCHCH]* → cyclo[CCCHCHCH]* + H* on Al₃Sc(111)", "what_changes": "the layer that covers the face", "about": "These values are gathered from the members' own records, and the series may have further members that aren't given here. A pair of members is compared in the methods that have both. The methods disagree on it if two put it in opposite orders, each by more than any stated margin, and it's otherwise too close to tell if one is within that margin. Signs are counted likewise. A percentage is null where the mean size is within the margin. Agreement between methods doesn't show that they're right.", "quantities": [{"quantity": "the top above the reactants, in eV", "methods_and_checks": ["Plane-wave PAW DFT. rev-vdW-DF2 made the structures and vibrations, from starts that learned potentials proposed, and r²SCAN+rVV10, optB88-vdW and RPBE are single points on those structures. optB88-vdW is close kin to rev-vdW-DF2, so their agreement shows little. RPBE has no dispersion, so it binds large fragments too weakly, to the slab and to each other. A star marks what is adsorbed. Energies are electronic, with no zero-point energy unless they say so. PET-MAD ran with D3 dispersion. A covered cell keeps its whole layer, and no barrier to getting through that is counted. Against 15 barriers of small molecules on Ru, Rh, Ir and NiAl, derived from measurements (three are those of functionals that match molecular beams, one of them RPBE), the mean absolute error was 0.41 eV (46% of the mean size) in rev-vdW-DF2, 0.50 (55%) in r²SCAN+rVV10, 0.35 (39%) in optB88-vdW and 0.16 (18%) in RPBE. On average rev-vdW-DF2 put the 7 from the gas 0.56 eV (77%) too low, the 5 splittings on the surface 0.29 eV (31%) too low and the 3 recombinations 0.28 eV (22%) too high. In rev-vdW-DF2, 29 differences between them of over 0.2 eV (0.87 on average) were 58% off, and 86% had the right sign. So rev-vdW-DF2 missed our pass mark (0.2 eV and 25%, with differences under 50% off and 85% right in sign). RPBE met it. Trends between faces are barely tested. No measured case had a halogen, a precursor or a large ligand, or was on Mo or a silicide. That check is of clean faces. Among spectators only two values were checked, water's binding among O on Ru and CO's barrier to burning among O on Rh (with 0.44 of a layer, against the measured 0.5), and the mean absolute error was 0.18 eV (20% of the mean size) in rev-vdW-DF2, 0.33 (37%) in r²SCAN+rVV10, 0.18 (21%) in optB88-vdW and 0.27 (30%) in RPBE. These are too few for a pass."], "members": [{"member": "none", "rev-vdW-DF2": 1.28, "r²SCAN+rVV10": 1.32, "optB88-vdW": 1.3, "RPBE": 1.38}, {"member": "Al*, 16 in the cell, or 13.8 a nm²", "note": "Its own record lists doubts.", "rev-vdW-DF2": 1.04, "r²SCAN+rVV10": 1.04, "optB88-vdW": 1.01, "RPBE": 1.07}], "agreement": {"margin": 0.05, "all methods but RPBE": {"on_each_member's_sign": {"agree": 2, "disagree": 0}, "on_each_pair's_order": {"agree": 1, "disagree": 0}}, "all methods": {"on_each_member's_sign": {"agree": 2, "disagree": 0}, "on_each_pair's_order": {"agree": 1, "disagree": 0}}, "r²SCAN+rVV10 against rev-vdW-DF2": {"on_each_member's_sign": {"agree": 2, "disagree": 0}, "on_each_pair's_order": {"agree": 1, "disagree": 0}, "mean_difference": 0.02, "mean_absolute_difference_as_percent_of_the_mean_size": 1.7, "mean_absolute_difference_in_changes_between_members_as_percent_of_their_mean_size": 16.7}, "optB88-vdW against rev-vdW-DF2": {"on_each_member's_sign": {"agree": 2, "disagree": 0}, "on_each_pair's_order": {"agree": 1, "disagree": 0}, "mean_difference": -0.005, "mean_absolute_difference_as_percent_of_the_mean_size": 2.2, "mean_absolute_difference_in_changes_between_members_as_percent_of_their_mean_size": 20.8}, "RPBE against rev-vdW-DF2": {"on_each_member's_sign": {"agree": 2, "disagree": 0}, "on_each_pair's_order": {"agree": 1, "disagree": 0}, "mean_difference": 0.065, "mean_absolute_difference_as_percent_of_the_mean_size": 5.6, "mean_absolute_difference_in_changes_between_members_as_percent_of_their_mean_size": 29.2}}}]}